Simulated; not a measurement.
{"formula": "Sc2SiO4(CO3)", "space_group": "P-1", "property": "Seebeck coefficient against doping and temperature", "of": {"carriers": "electrons"}, "method": {"name": "Boltzmann equation at a constant relaxation time, on HSE06's bands with spin–orbit coupling, as our own script fitted them to its levels and r²SCAN's", "program": "The DFT code and BoltzTraP2 26.3.1", "known_error": "In our only tests with gaps over 1 eV in r²SCAN, on three oxides and TiCoSb, whose gaps reach 2.2 eV, it fell short of all 14 measured coefficients, typically by a third."}, "notes": ["BoltzTraP2 interpolated the bands from 106 k-points that symmetry leaves distinct, and misses further points near the edges by about 3 meV.", "Each mass is that of one parabolic band with as many electrons and the same conductivity or Seebeck coefficient.", "The values without an axis are for grains of all orientations side by side. In so low a symmetry the axes are the conductivity's principal ones, which are found anew at each doping and temperature.", "While one sign of carrier conducts, the coefficient depends on how the relaxation time changes with energy, and not on its length. The second set of values has scattering in proportion to the density of states, which in doped crystals missed measurements by more, nearly always falling short, and sometimes had the wrong sign.", "Doping only moves the Fermi level in the static crystal's bands, which is crude at 10²¹ per cm³. Phonon drag and polarons are left out, and whether the crystal can be so doped or so heated isn't calculated.", "The remaining notes are on the crystal's structure and ground state.", "The gap in r²SCAN is typically 20 to 30% too narrow, by our tests."], "caution": "Some of these results are doubtful; see the notes after them.", "values": {"net_doping_per_cm3": [1e+18, 1e+19, 1e+20, 1e+21], "seebeck_coefficient_microvolt_per_K": {"300 K": [-716, -518, -320, -127], "600 K": [-766, -568, -370, -169], "900 K": [-797, -598, -400, -200]}, "seebeck_coefficient_with_scattering_by_density_of_states_microvolt_per_K": {"300 K": [-682, -483, -286, -97], "600 K": [-741, -542, -344, -146], "900 K": [-776, -578, -379, -181]}, "seebeck_coefficient_by_axis_microvolt_per_K": {"best conducting": {"300 K": [-718, -520, -322, -131], "600 K": [-769, -570, -372, -171], "900 K": [-795, -597, -398, -198]}, "second": {"300 K": [-710, -511, -313, -119], "600 K": [-760, -562, -363, -164], "900 K": [-795, -597, -398, -201]}, "third": {"300 K": [-730, -531, -333, -132], "600 K": [-775, -576, -377, -176], "900 K": [-807, -609, -410, -211]}}, "conductivity_over_relaxation_time_1e18_per_ohm_m_s": {"300 K": [0.0069, 0.068, 0.68, 6.4], "600 K": [0.0052, 0.052, 0.52, 4.7], "900 K": [0.0039, 0.039, 0.39, 3.5]}, "conductivity_over_relaxation_time_by_axis_1e18_per_ohm_m_s": {"best conducting": {"300 K": [0.011, 0.11, 1.1, 11], "600 K": [0.0086, 0.086, 0.85, 7.8], "900 K": [0.0065, 0.065, 0.64, 5.9]}, "second": {"300 K": [0.0073, 0.073, 0.73, 6.6], "600 K": [0.0053, 0.053, 0.52, 4.6], "900 K": [0.0039, 0.039, 0.38, 3.5]}, "third": {"300 K": [0.0022, 0.022, 0.22, 2.2], "600 K": [0.0018, 0.018, 0.18, 1.6], "900 K": [0.0014, 0.014, 0.14, 1.3]}}, "fermi_level_above_the_conduction_band_bottom_eV": {"300 K": [-0.16, -0.1, -0.04, 0.04], "600 K": [-0.37, -0.25, -0.13, 0.01], "900 K": [-0.59, -0.42, -0.23, -0.04]}, "conductivity_mass_in_electron_masses": {"300 K": [4.1, 4.1, 4.1, 4.4], "600 K": [5.4, 5.4, 5.4, 6.0], "900 K": [7.2, 7.2, 7.3, 8.0]}, "seebeck_mass_in_electron_masses": {"300 K": [5.6, 5.6, 5.6, 4.9], "600 K": [4.1, 4.1, 4.1, 3.7], "900 K": [3.5, 3.5, 3.5, 3.2]}, "highest_power_factor_over_relaxation_time_1e10_W_per_m_K2_s": {"300 K": 11, "600 K": 14, "900 K": 14}, "doping_at_that_power_factor_per_cm3": {"300 K": 6e+20, "600 K": 8e+20, "900 K": 1e+21}, "seebeck_coefficient_at_that_power_factor_microvolt_per_K": {"300 K": -171, "600 K": -193, "900 K": -200}, "gap_of_these_bands_eV": 5.82}, "structure": {"cell": {"a": 6.194, "b": 6.33, "c": 6.38, "alpha": 94.26, "beta": 94.84, "gamma": 116.1}, "sites": [["Sc", "2i", 0.25, 0.3091, 0.0831], ["Sc", "2i", 0.2506, 0.8229, 0.3289], ["Si", "2i", 0.2321, 0.751, 0.8388], ["C", "2i", 0.3012, 0.2645, 0.5798], ["O", "2i", 0.0406, 0.4599, 0.2325], ["O", "2i", 0.1461, 0.2491, 0.7033], ["O", "2i", 0.1722, 0.913, 0.019], ["O", "2i", 0.2314, 0.1663, 0.3838], ["O", "2i", 0.358, 0.9003, 0.652], ["O", "2i", 0.4042, 0.6497, 0.9541], ["O", "2i", 0.4726, 0.6296, 0.3529]], "relaxed_in": "r²SCAN", "starting_structure": "a guess, made by putting other elements into another crystal's structure, and relaxing or resizing it with learned potentials"}, "ground_state": {"method": "r²SCAN", "program": "dft", "energy_above_hull_meV_per_atom": 4, "magnetic_order": "none"}, "notes_on_the_results": {"notes": ["The bands are r²SCAN's, corrected by a fit to HSE06's own levels at 44 k-points. Near the edges the fit misses a point that is left out of it by about 6 meV, on average.", "The bands have a gap of 5.82 eV, against a gap of 4.34 eV in r²SCAN with spin–orbit coupling.", "Within 0.3 eV of their bottom, the conduction bands have minima at the zone-boundary point k = (0.5, 0, 0) (one valley), at the zone-boundary point k = (0, 0.5, 0) (one valley, 0.20 eV higher) and at the zone-boundary point k = (0.5, −0.5, 0) (one valley, 0.27 eV higher). Here k is in the reciprocal axes of the conventional cell. Valleys with a barrier of under 15 meV between them count as one.", "The highest power factor is sought among the dopings of 10¹⁷ to 10²¹ per cm³ that give the coefficient the carriers' own sign, and leave the Fermi level within 0.5 eV of the gap. At 900 K it is still rising at one of those limits."]}, "run_times": {"this_property": ["r²SCAN+SOC single point with band energies, 4 runs (22 atoms, 48 k-points): from 20 s (bands at 40 k-points) to 42 s (bands at 53 k-points) on 16 vCPUs, summing to 2.0 min.", "Gaussian-process model of a hybrid's correction to the bands, 3 runs: 2 s each on 4 vCPUs (AMD EPYC), summing to 6 s.", "HSE06+SOC single point with band energies, 3 runs (22 atoms, 3×3×3 k-mesh, light settings): from 77 s to 2.9 min (both of those: bands at 9 k-points) on 16 vCPUs, summing to 5.5 min.", "BoltzTraP2, band interpolation and Boltzmann transport (22 atoms, 18 bands, 106 irreducible k-points): 9 s on 4 vCPUs (AMD EPYC).", "BoltzTraP2, band interpolation and search for valleys (22 atoms, 18 bands, 106 irreducible k-points): 2 s on 4 vCPUs (AMD EPYC).", "Together these used 2.0 vCPU-hours."]}}